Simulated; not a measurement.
{"formula": "K3Ag2CdCl9", "space_group": "P-3m1", "property": "plasma frequency and Fermi velocity", "method": {"name": "r²SCAN+rVV10", "program": "The DFT code and BoltzTraP2 26.3.1", "known_error": "In our tests on 28 metals, its plasma frequencies missed the measured ones by 13% in the median and were mostly too high, most of all in the magnets Fe and FeSn, at 1.7 and 2.6 times the measured."}, "notes": ["BoltzTraP2 interpolated the bands from 181 irreducible k-points. The sums over the Fermi surface are at 300 K, without spin–orbit coupling. The plasma frequency is Drude's, unscreened. All electrons are taken to have one mean free path λ, which isn't calculated. Correlations that make electrons heavier are left out."], "caution": "The crystal's structure or ground state is in some doubt; see the notes after the results.", "structure": {"cell": {"a": 7.168, "c": 8.794}, "sites": [["K", "1a", 0, 0, 0], ["K", "2d", "1/3", "2/3", 0.3367], ["Ag", "2d", "1/3", "2/3", 0.8392], ["Cd", "1b", 0, 0, 0.5], ["Cl", "3e", 0.5, 0, 0], ["Cl", "6i", 0.1676, 0.8324, 0.6695]], "relaxed_in": "r²SCAN+rVV10", "starting_structure": "a calculated one from the Alexandria database"}, "values": {"plasma_frequency_eV": 1.72, "rms_fermi_velocity_1e5_m_per_s": 3.67, "resistivity_times_mean_free_path_1e-16_ohm_m2": 66.5, "lowest_plasma_frequency_eV": 1.46, "highest_plasma_frequency_eV": 1.84, "resistivity_times_mean_free_path_along_best_axis_1e-16_ohm_m2": 59.5, "resistivity_times_mean_free_path_along_worst_axis_1e-16_ohm_m2": 86.9}, "ground_state": {"method": "r²SCAN+rVV10", "program": "dft", "energy_above_hull_meV_per_atom": 46, "magnetic_order": "none"}, "notes_on_the_results": {"notes": ["The plasma frequency is 1.84 eV in the ab plane and 1.46 along c, with a root mean square of 1.72. On their own k-mesh, these sums have 0.22 states per eV and atom at the Fermi level.", "The resistivity times λ is 59.5 × 10⁻¹⁶ Ω m² in the ab plane and 86.9 along c, with a harmonic mean of 66.5.", "The remaining notes are on the crystal's structure and ground state.", "The ground state's Fermi level lies about 0.5 eV below a gap of about 2.4 eV, with 2 holes between them for every 15 atoms.", "By the formula's charges, there are holes on its Ag or its anions, which r²SCAN+rVV10 may spread too far. So the real crystal may have moments or a gap, as most other salts with such holes do in our calculations."]}, "run_times": {"this_property": ["r²SCAN+rVV10 single point with band energies, 5 runs (15 atoms, 144 k-points): from 10 s (bands at 62 k-points) to 36 s (bands at 320 k-points) on 16 vCPUs (Intel Xeon), summing to 1.9 min.", "BoltzTraP2, band interpolation and Boltzmann transport, 3 runs (15 atoms, 3 bands): from 2 s (31 irreducible k-points) to 2 s (181 irreducible k-points) on 4 vCPUs (Intel Xeon), summing to 6 s.", "Together these used 31 vCPU-minutes."]}}